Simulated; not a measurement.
{"formula": "Y5Ni2In4", "space_group": "Pbam", "property": "electric field gradients and quadrupole couplings", "method": {"name": "r²SCAN", "program": "our DFT code", "known_error": "In our tests on 74 crystals, 83 quadrupole couplings of various elements lay typically 10% from the measured ones, and within 25% four times in five, though small ones can be far off."}, "notes": ["The gradients are for atoms at rest. Vzz is the tensor's principal value of largest size. A coupling is the size of eQVzz/h, for the isotope's tabulated quadrupole moment Q (Stone, IAEA, INDC(NDS)-0833, 2021). A site's number counts its element's sites in the structure's order.", "Spin–orbit coupling is left out, which can move the gradients at and beside In. In our tests it moved some heavy elements' by next to nothing, and Bi's in Bi₂Se₃ by over half.", "The gradient at Ni is less sure than the known error says. In our repeats of gradients over 0.3 × 10²¹ V/m² that passed our other checks, our DFT code's and VASP's sizes differed by over a quarter at 17 of 48 sites of Ni and 12 of 44 of Ir, against 4% of all others."], "caution": "Some of these results are doubtful; see the notes after them.", "structure": {"cell": {"a": 7.958, "b": 17.893, "c": 3.608}, "sites": [["Y", "2a", 0, 0, 0], ["Y", "4g", 0.1151, 0.4129, 0], ["Y", "4g", 0.2428, 0.2216, 0], ["Ni", "4h", 0.0216, 0.3045, 0.5], ["In", "4h", 0.0744, 0.8473, 0.5], ["In", "4h", 0.2076, 0.5705, 0.5]], "relaxed_in": "r²SCAN", "starting_structure": "a calculated one from the Materials Cloud three-dimensional crystals database, as copied in the data set Massive Atomic Diversity"}, "values": {"sites": {"Y1": {"Vzz_1e21_V_per_m2": 2.58, "asymmetry": 0.61}, "Y2": {"Vzz_1e21_V_per_m2": 1.63, "asymmetry": 0.58}, "Y3": {"Vzz_1e21_V_per_m2": 5.43, "asymmetry": 0.31}, "Ni": {"Vzz_1e21_V_per_m2": 5.81, "asymmetry": 0.36, "isotope": "61Ni", "quadrupole_coupling_size_MHz": 22.8, "highest_NQR_line_MHz": 11.6}, "In1": {"Vzz_1e21_V_per_m2": -10.5, "asymmetry": 0.39, "Vzz_axis": "towards a neighbouring Ni", "isotope": "115In", "quadrupole_coupling_size_MHz": 196, "highest_NQR_line_MHz": 32.2}, "In2": {"Vzz_1e21_V_per_m2": -9.99, "asymmetry": 0.38, "Vzz_axis": "towards a neighbouring Ni", "isotope": "115In", "quadrupole_coupling_size_MHz": 186, "highest_NQR_line_MHz": 30.7}}}, "ground_state": {"method": "r²SCAN", "program": "our DFT code", "energy_above_hull_meV_per_atom": 3, "magnetic_order": "none"}, "notes_on_the_results": {"notes": ["By Löwdin's projections, In1's p orbital along the axis of Vzz holds 0.94 electrons, and the two across it 0.77 each on average; In2's p orbital along the axis of Vzz holds 0.93 electrons, and the two across it 0.77 each on average. These counts move charge from anions to cations, so they compare only between sites with like neighbours, and to about 0.03 electron. In our tests an imbalance of under 0.2 electron followed the gradient poorly.", "At Y1, Y2, Y3 and Ni, a coarser mesh of k-points may change the gradient by up to a quarter, or by 0.04 × 10²¹ V/m² where it is small."]}, "run_times": {"this_property": ["Our DFT code, r²SCAN single point with electric field gradients, 2 runs (22 atoms): 25 s (180 k-points) and 42 s (360 k-points) on 16 vCPUs (AMD EPYC).", "Our DFT code, r²SCAN single point (22 atoms, 180 k-points): 37 s on 16 vCPUs (AMD EPYC).", "Together these used 28 vCPU-minutes."]}}